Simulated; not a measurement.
{"formula": "Y3AsTe3", "space_group": "P6_3/m", "property": "effective masses", "method": {"name": "r²SCAN+rVV10 without spin–orbit coupling or phonons, as the bare bands' conductivity masses, averaged over each edge's carriers at 300 K", "program": "The DFT code and BoltzTraP2 26.3.1", "known_error": "In our tests against HSE06 with spin–orbit coupling, r²SCAN's mean masses were 8% off for the electrons of 12 semiconductors and 13% off for the holes of nine, which were mostly too light."}, "notes": ["A carrier's mass is the harmonic mean over directions.", "The distance to the next band is the least at one k-point, among the states within 0.1 eV of the edge.", "Spin–orbit coupling on its heavy atoms can change the masses markedly.", "Coordinates of k are in the reciprocal axes of the conventional cell.", "The remaining notes are on the crystal's structure and ground state.", "The ground state's two gaps alone don't show whether spin–orbit coupling has inverted the bands.", "With spin–orbit coupling a gap in r²SCAN+rVV10 is usually too narrow, unless the bands are inverted, so it needn't be nearer the real one than the gap without."], "caution": "The crystal's structure or ground state is in some doubt; see the notes after the results.", "values": {"electron_mass_mₑ": 0.41, "electron_masses_by_direction_mₑ": {"in the ab plane": 6.6, "along c": 0.14}, "electron_density_of_states_mass_mₑ": 2.1, "effective_density_of_conduction_states_at_300_K_per_cm3": 7.4e+19, "conduction_bottom_at": "near k = (0.07, 0.2, 0)", "distance_to_the_next_conduction_band_eV": 0.0, "hole_mass_mₑ": 0.2, "hole_masses_by_direction_mₑ": {"in the ab plane": 0.51, "along c": 0.092}, "hole_density_of_states_mass_mₑ": 0.27, "effective_density_of_valence_states_at_300_K_per_cm3": 3.5e+18, "valence_top_at": "Γ", "distance_to_the_next_valence_band_eV": 0.36}, "structure": {"cell": {"a": 11.905, "c": 4.155}, "sites": [["Y", "6h", 0.4901, 0.1485, 0.25], ["As", "2c", "1/3", "2/3", 0.25], ["Te", "6h", 0.36, 0.3159, 0.25]], "relaxed_in": "r²SCAN+rVV10", "starting_structure": "a calculated one from the Open Quantum Materials Database"}, "ground_state": {"method": "r²SCAN+rVV10", "program": "dft", "energy_above_hull_meV_per_atom": 125, "magnetic_order": "none"}, "notes_on_the_results": {"notes": ["The remaining notes are on the crystal's structure and ground state.", "In r²SCAN+rVV10, a gap as narrow as this crystal's is often half the real one, or less."]}, "run_times": {"this_property": ["r²SCAN+rVV10 single point with band energies, 6 runs (14 atoms, 72 k-points): from 11 s (bands at 24 k-points) to 38 s (bands at 320 k-points) on 16 vCPUs (AMD EPYC), summing to 2.4 min.", "r²SCAN+rVV10 single point with band energies (14 atoms, 72 k-points, bands at 1 k-point): 16 s on 4 vCPUs (AMD EPYC).", "BoltzTraP2, band interpolation and Boltzmann transport (14 atoms, 5 bands, 445 irreducible k-points): 10 s on 4 vCPUs (AMD EPYC).", "Together these used 40 vCPU-minutes."]}}